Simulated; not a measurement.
{"formula": "CaZrSi2O7", "space_group": "C2", "property": "point defect", "of": {"defect": "Tm on Ca's site"}, "method": {"name": "HSE06 supercell at one k-point, with the atoms held where r²SCAN left them after a search in PBEsol, and corrected for its size, with the 4f electrons of Tm held in the core, as many as Tm³⁺ has", "program": "VASP 6.6.1, with our DFT code for the band gap and the permittivities, and pydefect 0.10.1 for the correction", "known_error": "This sort of defect wasn't checked systematically, but donors' levels deeper than 0.1 eV were 0.3 eV from measured ones on average, and anion vacancies' 0.5 eV; any level at which the 4f shell of Tm gains or loses an electron is missing, and so is any charge that needs one."}, "notes": ["Charges from +1 to −1 were calculated, in a supercell of 88 atoms whose images lie 10.5 Å apart. There, at one mean-value k-point, away from Γ, VASP relaxed ten defect structures with PBEsol, and then, with r²SCAN, the best at each charge that the defect held. A relaxation stops, often at its first step in the second functional, once it is predicted to gain under 4 meV more in the first or 8 meV in the second, and that gain is counted. One that runs out of steps may have up to 50 meV left. The size correction (after Kumagai and Oba) uses a static permittivity of 8.8 to 15.3 by axis.", "Only the nearest neighbours are listed, so longer bonds may be left out.", "The remaining notes are on the crystal's structure and ground state.", "The gap in r²SCAN is typically 20 to 30% too narrow, by our tests."], "caution": "Some of these results are doubtful; see the notes after them.", "values": {"host_band_gap_eV": 6.59, "stable_charges": [1, 0], "further_charges_may_be_stable": true, "transition_levels": [{"charges": "+1/0", "above_valence_band_eV": 5.8, "below_conduction_band_eV": 0.8}]}, "structure": {"cell": {"a": 6.855, "b": 8.675, "c": 4.69, "beta": 101.52}, "sites": [["Ca", "2a", 0, 0, 0], ["Zr", "2a", 0, 0.6084, 0], ["Si", "4c", 0.2132, 0.2858, 0.4186], ["O", "2b", 0, 0.2338, 0.5], ["O", "4c", 0.1247, 0.7929, 0.2802], ["O", "4c", 0.1909, 0.4469, 0.2366], ["O", "4c", 0.235, 0.6464, 0.7872]], "relaxed_in": "r²SCAN", "starting_structure": "a measured one from the Crystallography Open Database"}, "ground_state": {"method": "r²SCAN", "program": "our DFT code", "energy_above_hull_meV_per_atom": 9, "magnetic_order": "none"}, "notes_on_the_results": {"notes": ["VASP then ran HSE06 on two of the defect's structures and on the perfect cell, with the atoms held. Those are the states that were stable in r²SCAN or might become so, and the hybrid hasn't tested any other charge. The valence-band top is the perfect cell's highest level, moved by r²SCAN's step from its k-point to the true top, and the gap of 6.6 eV is HSE06's by our DFT code.", "As the Fermi level rises through the gap, the defect's charge goes from +1 to 0. (+1/0) lies 5.80 eV above the valence-band top and 0.80 eV below the conduction-band bottom. No negative state was found to be stable in the gap (but no starting structure put a second electron into the first one's distortion).", "Counting from the valence-band top, the study from r²SCAN's energies, in the same gap, has (+1/0) at 5.10 eV. That study's energy at a charge of 0 isn't plain r²SCAN's, whose self-interaction tends to spread a carrier. The trapped electron's energy is taken from its orbital, as calculated in the same structure without that carrier.", "At a charge of +1, it has 6 O at 2.18 to 2.42 Å, where Ca had 6 O at 2.28 to 2.62 Å. At a charge of 0, with one unpaired electron and 88% of the atoms' spin on one Zr, it has 6 O at 2.14 to 2.43 Å, where Ca had 6 O at 2.28 to 2.62 Å.", "With self-interaction taken out, the study in r²SCAN traps an electron 1.50 eV from the conduction-band bottom, at a charge of 0. Methods can differ by half an eV or more on such a carrier, even on one structure.", "The 4f electrons of Tm are held in the core, so any band edge, level or trapping that they would bring is left out. At a charge of −1 the extra electrons spread widely from each of the search's usual starting structures that settled in PBEsol, whose conduction band lies too low. So four distorted starting structures were relaxed again at a k-point where that band lies 0.09 eV higher. None gave a settled structure with those electrons localised in the gap. A DX centre isn't ruled out.", "HSE06 often makes so wide a gap too narrow, by a few tenths of an eV or, in the widest, by over 2 eV, so levels may lie further from one edge or both than is given, and one just inside the true gap may be missed."]}, "run_times": {"this_property": ["Our DFT code, r²SCAN single point (11 atoms, 75 k-points): 9 s on 4 vCPUs (AMD EPYC).", "Our DFT code, HSE06 single point with band energies (11 atoms, 36 k-points, bands at 3 k-points): 34 s on 16 vCPUs (AMD EPYC).", "Our DFT code, r²SCAN single point with band energies (11 atoms, 144 k-points, bands at 4 k-points): 11 s on 4 vCPUs (AMD EPYC).", "Our DFT code, r²SCAN DFPT Γ-point phonons, permittivity and Born charges with their ground state (11 atoms, 75 k-points, further k-points of its own for the field's response): 24 s on 16 vCPUs (AMD EPYC).", "pydefect, finite-size charge corrections, 18 runs: 2 to 4 s each on 4 vCPUs (AMD EPYC), summing to 42 s.", "Its runs, timed or not, include those on the perfect crystal, and the semilocal search for the defect's structures."]}}